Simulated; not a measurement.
{"formula": "CeCuIn", "space_group": "P-62m", "property": "altermagnetism and spin splitting", "method": {"name": "r²SCAN", "program": "dft", "known_error": "Its classing of a given order agreed with a second analysis for all 137 antiferromagnets in our tests, so it is as sure as the calculated order and structure."}, "notes": ["The remaining notes are on the crystal's structure and ground state.", "r²SCAN leaves the 4f electron of trivalent Ce at the Fermi level, which can make an insulator a metal. A partly filled 4f shell has several states in r²SCAN, and a calculation can end in one that is up to 0.1 eV per atom above the lowest.", "r²SCAN can give a metal moments that are too large, or that the real one lacks, and can choose the wrong order."], "caution": "The crystal's structure or ground state is in some doubt; see the notes after the results.", "values": {"is_altermagnet": false, "largest_spin_moment_within_a_sphere_μB": 1.07}, "structure": {"cell": {"a": 7.394, "c": 4.305}, "sites": [["Ce", "3f", 0.418, 0, 0], ["Cu", "1a", 0, 0, 0], ["Cu", "2d", "1/3", "2/3", 0.5], ["In", "3g", 0.7561, 0, 0.5]], "relaxed_in": "r²SCAN", "starting_structure": "a calculated one from the Materials Project"}, "ground_state": {"method": "r²SCAN", "program": "dft", "energy_above_hull_meV_per_atom": 0, "magnetic_order": "antiferromagnetic"}, "notes_on_the_results": {"notes": ["In the calculated order, spins are opposed in 1/3 of the Ce–Ce pairs at 3.84 Å and in none at 4.31 Å. The real crystal's pattern can be another.", "It isn't an altermagnet, since a translation takes one spin's atoms to the other's, which makes the two spins' bands the same at every k-point. None of the orders that were searched is one.", "The remaining notes are on the crystal's structure and ground state.", "Learned potentials relaxed some other structures of this formula and put them higher, and DFT didn't calculate them, so one may still be lower.", "In its magnetic order, a distortion shifts atoms by up to 0.03 Å, which is averaged out in the structure that is given."]}}